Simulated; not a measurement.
{"formula": "Cr2MoO8", "space_group": "Cm", "property": "effective masses", "method": {"name": "r²SCAN+U+rVV10 without spin–orbit coupling or phonons, as the bare bands' conductivity masses, averaged over each edge's carriers at 300 K", "program": "The DFT code and BoltzTraP2 26.3.1"}, "notes": ["The layers lie in the ab plane.", "A carrier's mass is the harmonic mean over directions.", "The distance to the next band is the least at one k-point, among the states within 0.1 eV of the edge.", "The moments are held in their order, which a real crystal may have lost at 300 K. Another order, even of nearly the same energy, can halve or double a heavy mass.", "Values are capped at 50 mₑ. A heavier mass is only rough, and the interpolation's noise can make it far too light.", "These masses can depend strongly on the U, and with the same U two codes differed by a quarter in one of our tests. Real carriers in such a crystal may hop as small polarons, which are left out.", "The remaining notes are on the crystal's structure and ground state.", "In our tests on oxides, the gap in r²SCAN with a U missed measured ones by 0.5 eV on average, and was about as often too wide as too narrow.", "r²SCAN+U+rVV10 can choose the wrong magnetic order, or give one to a crystal that really has none."], "caution": "Some of these results are doubtful; see the notes after them.", "structure": {"cell": {"a": 18.214, "b": 3.637, "c": 4.377, "beta": 91.38}, "sites": [["Cr", "2a", 0, 0, 0], ["Cr", "2a", 0.3846, 0, 0.753], ["Mo", "2a", 0.1914, 0, 0.7926], ["O", "2a", 0.0028, 0, 0.3536], ["O", "2a", 0.0897, 0, 0.8667], ["O", "2a", 0.1907, 0, 0.407], ["O", "2a", 0.294, 0, 0.8784], ["O", "2a", 0.3827, 0, 0.3996], ["O", "2a", 0.4835, 0, 0.8944], ["O", "2a", 0.6919, 0, 0.9004], ["O", "2a", 0.901, 0, 0.8605]], "relaxed_in": "r²SCAN+U+rVV10 (U = 1 eV on Cr and 2.7 eV on Mo)", "starting_structure": "a calculated one from the Alexandria database"}, "values": {"electron_mass_mₑ": 4.0, "electron_masses_by_direction_mₑ": {"along b": 1.8, "along c": 5.8, "along a": "over 50"}, "electron_mass_within_layers_mₑ": 3.5, "electron_density_of_states_mass_mₑ": 6.1, "effective_density_of_conduction_states_at_300_K_per_cm3": 3.8e+20, "distance_to_the_next_conduction_band_of_its_spin_eV": 0.01, "hole_mass_mₑ": 21, "hole_masses_by_direction_mₑ": {"along b": 8.2, "along c": 47, "along a": "over 50"}, "hole_mass_within_layers_mₑ": 16, "hole_density_of_states_mass_mₑ": 17, "effective_density_of_valence_states_at_300_K_per_cm3": 1.7e+21, "distance_to_the_next_valence_band_of_its_spin_eV": 0.03}, "ground_state": {"method": "r²SCAN+U+rVV10", "program": "dft", "energy_above_hull_meV_per_atom": 97, "magnetic_order": "antiferromagnetic"}, "notes_on_the_results": {"notes": ["Electrons: 1.75 mₑ along b, 5.80 along c and 6400 along a, with a harmonic mean of 4.02. Within the layers the mass runs from 1.75 mₑ along b to 3900 along a, with a harmonic mean of 3.49, or 3.37 with the heavier counted as 50. Their density-of-states mass, with all bands and valleys, is 6.09 mₑ. At the edge's own wavevector, the next band of its spin lies 0.09 eV higher. Among the states within 0.1 eV of the edge, that vertical distance falls to about 0.01 eV.", "Holes: 8.18 mₑ along b, 46.6 along c and 4600 along a, with a harmonic mean of 20.9. Within the layers the mass runs from 8.18 mₑ along b to 4400 along a, with a harmonic mean of 16.3, or 14.1 with the heavier counted as 50. Their density-of-states mass, with all bands and valleys, is 16.8 mₑ. At the edge's own wavevector, the next band of its spin lies 0.06 eV lower. Among the states within 0.1 eV of the edge, that vertical distance falls to about 0.03 eV.", "The gap of these bands, 1.36 eV, is well under HSE06's, 2.71, but HSE06 can overstate the gaps of such compounds, so either may be the nearer.", "The magnetic cell is twice as large as the crystal's primitive cell. That folds the bands, so the next band can be the same one, brought from another wavevector."], "on_the_method": {"known_error": "We have no test on magnets or on bands as narrow as its electrons' and holes', whose masses depend strongly on the functional and the U, and whose real carriers often hop as small polarons."}}, "run_times": {"this_property": ["r²SCAN+U+rVV10 single point with band energies, 6 runs (22 atoms, 120 k-points, spin-polarised): from 26 s (bands at 2 k-points) to 2.1 min (bands at 320 k-points) on 16 vCPUs (AMD EPYC), summing to 6.8 min.", "BoltzTraP2, band interpolation and Boltzmann transport (22 atoms, 8 bands, 554 irreducible k-points): 8 s on 4 vCPUs (AMD EPYC).", "Together these used 1.8 vCPU-hours."]}}